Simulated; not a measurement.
{"formula": "C16H15IN2", "space_group": "P-1", "property": "relaxed structure and formation energy", "method": {"name": "r²SCAN+rVV10", "program": "dft", "known_error": "On molecular and organic crystals with hydrogen in our tests, none with a Hubbard U, it put 14 formation energies 0.1 eV per atom below their measured enthalpies, and made volumes 5% too small, on average. Its competing phases and elements may have used any of our builds. Put on one zero, their energies agreed within 0.13 meV per atom in nine of ten, but about one magnetic run in fifty ended in another state."}, "notes": ["The values with spin–orbit coupling rest on a further run, with no atom moved. All the others leave it out.", "The hull is built from a list of measured and predicted phases of these elements, in the same method. Most of those were relaxed by a learned potential and then loosely by DFT, which in a few left the potential's cell as it was.", "The formation energy leaves out zero-point energy, which matters with so much hydrogen, and in our tests those of compounds rich in N–H bonds lay 0.06 to 0.19 eV per atom below their measured enthalpies.", "The cohesive energy is relative to free atoms, and not to free molecules.", "An organic compound can lie far above the hull and still keep, since its bonds change only over high barriers.", "The groups are judged by their atoms' distances, and leave out bonds to metals.", "A label such as C1 counts that element's sites, in the structure's order.", "The formation energy is relative to graphite, H₂ molecules, N₂ molecules and solid I₂.", "Our list of phases has no other structure of this formula, so none was compared."], "caution": "Some of these results are doubtful; see the notes after them.", "structure": {"cell": {"a": 8.007, "b": 9.115, "c": 10.704, "alpha": 73.8, "beta": 70.69, "gamma": 75.58}, "sites": [["C", "2i", 0.0087, 0.2565, 0.0709], ["C", "2i", 0.0218, 0.6583, 0.7273], ["C", "2i", 0.0624, 0.2413, 0.1877], ["C", "2i", 0.0943, 0.1653, 0.9703], ["C", "2i", 0.1385, 0.6256, 0.9478], ["C", "2i", 0.1657, 0.0622, 0.6734], ["C", "2i", 0.1715, 0.0341, 0.5511], ["C", "2i", 0.2197, 0.5298, 0.8587], ["C", "2i", 0.2346, 0.0451, 0.9732], ["C", "2i", 0.2467, 0.4411, 0.6561], ["C", "2i", 0.2866, 0.9674, 0.7439], ["C", "2i", 0.2947, 0.9132, 0.4966], ["C", "2i", 0.3191, 0.9562, 0.8719], ["C", "2i", 0.4092, 0.8459, 0.6868], ["C", "2i", 0.4157, 0.817, 0.5644], ["C", "2i", 0.4573, 0.8297, 0.8842], ["H", "2i", 0.0165, 0.3377, 0.3617], ["H", "2i", 0.0361, 0.1973, 0.8863], ["H", "2i", 0.0644, 0.1545, 0.7121], ["H", "2i", 0.0749, 0.1056, 0.4983], ["H", "2i", 0.1709, 0.1515, 0.2123], ["H", "2i", 0.188, 0.6097, 0.0345], ["H", "2i", 0.1427, 0.4013, 0.6357], ["H", "2i", 0.288, 0.0086, 0.0605], ["H", "2i", 0.3243, 0.5053, 0.5613], ["H", "2i", 0.2946, 0.8925, 0.4015], ["H", "2i", 0.335, 0.4398, 0.8676], ["H", "2i", 0.334, 0.3438, 0.7011], ["H", "2i", 0.4028, 0.3364, 0.236], ["H", "2i", 0.5139, 0.7804, 0.9686], ["H", "2i", 0.488, 0.2774, 0.4754], ["N", "2i", 0.1601, 0.5443, 0.7509], ["N", "2i", 0.4883, 0.2336, 0.2258], ["I", "2i", 0.2723, 0.6168, 0.2758]], "relaxed_in": "r²SCAN+rVV10", "before_relaxation": {"source": "a measured one from the Crystallography Open Database", "space_group": "P-1", "cell": {"a": 8.097, "b": 9.223, "c": 10.906, "alpha": 76.71, "beta": 73.12, "gamma": 75.25}, "sites": [["C", "2i", 0.0079, 0.2609, 0.0783], ["C", "2i", 0.0279, 0.6641, 0.7171], ["C", "2i", 0.0595, 0.2399, 0.1952], ["C", "2i", 0.0943, 0.1685, 0.9758], ["C", "2i", 0.1332, 0.6266, 0.9382], ["C", "2i", 0.1701, 0.0572, 0.6789], ["C", "2i", 0.1794, 0.0292, 0.56], ["C", "2i", 0.2168, 0.5332, 0.8481], ["C", "2i", 0.2266, 0.0463, 0.9805], ["C", "2i", 0.255, 0.4479, 0.6447], ["C", "2i", 0.2849, 0.9662, 0.7512], ["C", "2i", 0.3042, 0.9053, 0.5085], ["C", "2i", 0.311, 0.9557, 0.8802], ["C", "2i", 0.4068, 0.8424, 0.6995], ["C", "2i", 0.4193, 0.813, 0.5775], ["C", "2i", 0.4432, 0.8323, 0.8963], ["H", "2i", 0.0076, 0.3227, 0.3592], ["H", "2i", 0.0539, 0.197, 0.9004], ["H", "2i", 0.0864, 0.1377, 0.7119], ["H", "2i", 0.103, 0.092, 0.5114], ["H", "2i", 0.1522, 0.1615, 0.2126], ["H", "2i", 0.1738, 0.6127, 0.0124], ["H", "2i", 0.185, 0.3749, 0.6526], ["H", "2i", 0.2672, 0.018, 0.0558], ["H", "2i", 0.2735, 0.5051, 0.5581], ["H", "2i", 0.3076, 0.8869, 0.4274], ["H", "2i", 0.312, 0.456, 0.8624], ["H", "2i", 0.3667, 0.3959, 0.6622], ["H", "2i", 0.4148, 0.3127, 0.2225], ["H", "2i", 0.4868, 0.7988, 0.9702], ["H", "2i", 0.4967, 0.267, 0.4561], ["N", "2i", 0.1626, 0.5521, 0.7388], ["N", "2i", 0.4985, 0.2343, 0.2117], ["I", "2i", 0.2679, 0.6123, 0.2678]]}}, "values": {"formation_energy_eV_per_atom": -0.034, "energy_above_hull_meV_per_atom": 173, "cohesive_energy_eV_per_atom": 5.02, "band_gap_eV": 1.92, "gap_is_direct": false, "least_direct_gap_eV": 1.96, "density_g_per_cm3": 1.73, "volume_Å3_per_atom": 10.25, "magnetic_order": "none", "formation_energy_with_spin_orbit_eV_per_atom": -0.033, "band_gap_with_spin_orbit_eV": 1.87, "least_direct_gap_with_spin_orbit_eV": 1.94, "covalent_groups_of_non_metals_per_formula_unit": {"C16H15N2": 1}, "dimensions_of_bonding": 0, "is_polar": false, "nearest_neighbours_Å": {"H–N": 1.02, "C–H": 1.08, "C–N": 1.35, "C–C": 1.36, "H–I": 2.61}, "neighbours": {"C1, C11 and C13": "3 C at 1.40 to 1.45 Å", "C2, C8 and C16": "1 H at 1.08 Å, 1 N at 1.35 Å and 1 C at 1.37 to 1.40 Å (N–C–C 110 to 121°)", "C3, C4, C5, C6, C7, C9, C12 and C15": "1 H at 1.08 to 1.09 Å and 2 C at 1.36 to 1.43 Å (C–C–C 117 to 126°)", "C10": "3 H at 1.09 Å and 1 N at 1.46 Å", "C14": "1 N at 1.38 Å and 2 C at 1.39 and 1.42 Å", "H1, H2, H3, H4, H5, H6, H7, H8, H9, H10, H11, H12, H14 and H15": "1 C at 1.08 to 1.09 Å", "H13": "1 N at 1.02 Å, facing 1 I at 2.61 Å (N–H···I 162°)", "N1": "3 C (2 at 1.35 and 1 at 1.46 Å)", "N2": "1 H at 1.02 Å and 2 C at 1.35 and 1.38 Å (C–N–C 109°)", "I": "1 H at 2.61 Å"}, "lowest_mixture_of_other_formulas": [{"formula": "C", "share_of_atoms": 0.412}, {"formula": "CH4", "space_group": "I-43m", "share_of_atoms": 0.294, "formation_energy_eV_per_atom": -0.258, "structure_is_from": "the Materials Project"}, {"formula": "NH4I", "space_group": "P4/nmm", "share_of_atoms": 0.176, "formation_energy_eV_per_atom": -0.499, "structure_is_from": "the Materials Project"}, {"formula": "NH3", "space_group": "P2_13", "share_of_atoms": 0.118, "formation_energy_eV_per_atom": -0.365, "structure_is_from": "the Materials Project"}], "energy_above_that_mixture_meV_per_atom": 173}, "measured": ["Measured at an unlisted temperature: a = 8.097 Å, b = 9.223 Å, c = 10.906 Å, α = 76.71°, β = 73.12° and γ = 75.25° (Wang et al., Acta Crystallographica C, 2001; COD 2012296). The relaxed volume is 6.1% smaller. In the measured cell, the relaxed fractional coordinates put every atom but H within 0.17 Å of its measured place, and every H within 0.63 Å. A measured place of H is often rough, above all where it was found with X-rays, which hardly see H and put it too near the atom that it is bonded to."], "notes_on_the_results": {"notes": ["DFT reaches this structure both by itself and after a learned potential has taken the relaxation's first steps. No distortion of lower symmetry was looked for, except any that an order of spins or orbitals brings, so the crystal may be unstable against one.", "Its volume ends 6% smaller than in the measured structure from which it began. The calculation leaves out thermal and zero-point expansion.", "The strongest bonds, judged by their lengths, form separate C₁₆H₁₅N₂ groups and single I atoms, and the shortest contact between those is H–H at 2.25 Å. That joins two of one kind of part, and not parts of different kinds. Between atoms other than H it is C–C at 3.26 Å.", "No moments survive from a start with parallel spins.", "The band gap is indirect, from a point near k = (0.2, −0.33, 0.36) to the zone-boundary point k = (0.5, 0.5, 0.5). At their nearest, the two edges' k-points lie 0.30 Å⁻¹ apart. The least direct gap lies at the zone-boundary point k = (0.5, 0.5, 0.5). Here k is in the reciprocal axes of the conventional cell.", "In our tests on crystals of molecules, so narrow a gap in r²SCAN+rVV10 was typically 25 to 40% narrower than HSE06's, which may itself be too narrow."]}, "run_times": {"relaxation_and_ground_state": ["The learned potential PET-MAD, first guess at the structure, which DFT may not use (68 atoms): 58 s on 4 vCPUs (AMD EPYC).", "r²SCAN+rVV10 single point, 3 runs (68 atoms): from 8 s (12 k-points) to 15 s (18 k-points, spin-polarised) on 16 vCPUs, summing to 38 s.", "r²SCAN+rVV10 relaxation, 5 runs (68 atoms): from 13 s (18 k-points, 2 steps) to 40 s (12 k-points, 13 steps) on 16 vCPUs (AMD EPYC), summing to 2.0 min.", "r²SCAN+rVV10 single point with band energies, 3 runs (68 atoms, 18 k-points): from 16 s (bands at 30 k-points) to 23 s (bands at 69 k-points) on 16 vCPUs (AMD EPYC), summing to 59 s.", "r²SCAN+rVV10+SOC single point with band energies (68 atoms, 12 k-points, bands at 11 k-points): 26 s on 16 vCPUs (AMD EPYC).", "Together these used 69 vCPU-minutes."]}}